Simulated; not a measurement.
{"what": "The passage of one CO molecule from the gas through graphene with a six-atom hole (one ring).", "series": ["Gases through graphene with a six-atom hole (one ring) (the gas changes)", "CO through openings in graphene (the opening changes)", "CO through sheets with a six-atom hole (one ring) (the sheet changes)"], "method": "Plane-wave PAW DFT in VASP 6.6.1, with Gaussian smearing of 0.05 eV, and a correction of the energy for the cell's dipole. Structures, and every value that names no other method, are from r²SCAN+rVV10 on a shifted 2×2 k-mesh, at its own lattice constant. Structures, paths and vibrations are on quicker settings (450 eV, coarser grids and softer datasets), and the values under energies are single points at 500 eV. At each minimum and top the next lower total moment was tried too. So was the next higher, if the free guest and the empty sheet have that much, if moments were opposed, or if the gap for turning a spin was under 1.2 eV. Where a low-lying state had two or more unpaired electrons on separate atoms, one start with those opposed was tried as well. The values of HSE06+D3(BJ), rev-vdW-DF2, RPBE+D3(0) are single points at those structures, from r²SCAN+rVV10's lowest spin state and any of another total within 0.4 eV, and not their own minima or saddles. D3 is added by the library dftd3, with no three-body term. Each value under energies includes the change that r²SCAN+rVV10 gave on a shifted 4×4 k-mesh. The periodic cell is neutral, with one guest, and the sheet free-standing, with no substrate or field. Spin is collinear, with no spin–orbit coupling. Energies are static, with no zero-point or thermal terms, except where they say so.", "search": "The learned potential PET-MAD-S 1.6 proposed the structures. It relaxed the gas from 36 random places and turns within the sheet, each at a fixed height and within 3.0 Å of the defect's middle, and from ten above it. From 4 of the lowest of those in which the gas and the sheet stayed whole, it pulled the gas out to both sides, which gave 4 whole ways through. r²SCAN+rVV10 followed the lowest 2 unlike ones from end to end, by our own optimiser: each image was relaxed across the path, with a spring to its proposed place, and the saddles of any highest humps were then converged with no spring. A saddle's order was tested only in the gas's own vibrations. For its well, r²SCAN+rVV10 also relaxed the gas from just over that middle, in two turns. Minima were relaxed in r²SCAN+rVV10 with every atom free and the cell fixed. No way was tried on which the gas comes out in pieces or changes atoms with the sheet, and reactions weren't searched for, so a lower route or minimum may exist.", "lab_check": "This kind missed four of its five marks against measurements, in r²SCAN+rVV10, one of them only for want of two rates. The barriers out of bilayer silica's cage for Ar, Kr and Xe are 1% under, 11% over and 22% over those that we infer from release temperatures on Ru (Zhong et al., Adv. Funct. Mater. 29, 1806583), so their rise from Ar to Xe is 57% too steep. Ten wells on graphene are 19% deeper in all than values scaled from graphite's, and neon's twice as deep. Three wells' heights are within 4%. Of twelve measured limits on rates through perfect sheets, ten are met, and for two we have no rate. We found no measured barrier for a known vacancy, boundary or hole, so those are unchecked.", "known_errors": "The search can miss a lower path or minimum. Eight random cases were searched again, harder and from another seed: seven gave the same within 2 meV, and one a top 16% higher. In cells 1.8 times as large, three cases on graphene and h-BN had tops and wells within 7%. The other functionals are at the main one's lattice constant, so part of their spread is strain. In graphene and h-BN, RPBE gains about 0.8 eV for each Å by which the sheet's bonds lengthen in all, which can be most of a low barrier, and rev-vdW-DF2 a third of that. On the chalcogenides that turns the relaxations' noise into up to 0.01 eV, or all of helium's well. ", "definitions": "Energies count from the free, relaxed gas and the empty sheet, unless they say otherwise. The path runs from above the sheet to below it. A height is that of the gas's centre of mass over the sheet's middle plane, as that lies about the opening. A well is a minimum in which the gas is whole, and none of its atoms lies within 1.2 times their covalent radii's sum of one of the sheet's. A minimum that fails that test counts as bonded, but for a noble gas's. The energy that is simply called the well's is that of the lowest before the path's first hump, or where the faces are alike, of any deeper one after its last, whose mirror image would come first. One within the opening is any between the first and last humps, and can lie outside the sheet. The contacts are the shortest, and the tightest for the atoms' covalent radii, and needn't be whole shells. An element's widening is the mean move, away from the gas and within the sheet's plane, of its atom that is nearest to the gas and any up to 0.3 Å further. A tilt is the angle of the line from its O to its C from the upward normal.", "empty_sheet": {"cell": "C66", "lattice_constant_A": 2.456, "faces_are_alike": true, "widest_straight_channel_radius_to_the_nuclei_A": 2.92, "buckling_A": 0.0, "cell_moment_muB": 0, "largest_opposed_moments_in_the_atoms'_spheres_muB": {"r²SCAN+rVV10": [0.58, -0.58], "HSE06+D3(BJ)": [0.58, -0.58], "rev-vdW-DF2": [0.51, -0.51], "RPBE+D3(0)": [0.52, -0.52]}, "about": "It was relaxed from the lowest form that an earlier search, in our DFT code, had found from starts near the plain cut. One whose atoms have hopped to other sites could be lower.", "largest_move_as_the_opening_relaxed_A": 0.09}, "free_gas": {"bonds_A": ["O–C 1.135"], "moment_muB": 0}, "outcome": "There is no barrier to give, as no path gave a reliable top. On the quicker settings the roughly relaxed images of one rise to about +0.14 eV from the free gas, though they may have skipped a higher point, or lie over a lower way. The search met a minimum in which the gas has broken, 4.29 eV under the free gas in r²SCAN+rVV10, which includes any change in the sheet's own form. The barrier to that wasn't calculated.", "energies": {"well_over_the_free_gas_eV": {"r²SCAN+rVV10": -0.14, "HSE06+D3(BJ)": -0.153, "rev-vdW-DF2": -0.129, "RPBE+D3(0)": -0.128}, "bonded_minimum_over_the_free_gas_eV": {"r²SCAN+rVV10": -4.29, "HSE06+D3(BJ)": -4.51, "rev-vdW-DF2": -4.92, "RPBE+D3(0)": -4.53}}, "agreement": {"well_over_the_free_gas": "The 4 functionals span 0.025 eV (18% of r²SCAN+rVV10's value), and agree on the sign."}, "well": {"height_A": 2.3, "from_the_axis_A": 0.23, "tilt_degrees": 87, "own_bonds_A": ["O–C 1.136"], "closest_contacts_A": ["C to C 3.20", "C to C 3.26", "O to C 3.48"], "bader_charge_e": -0.02, "largest_move_of_a_sheet_atom_A": 0.02, "cell_moment_muB": 0, "largest_opposed_moments_in_the_atoms'_spheres_muB": {"r²SCAN+rVV10": [0.58, -0.58], "HSE06+D3(BJ)": [0.58, -0.58], "rev-vdW-DF2": [0.52, -0.52], "RPBE+D3(0)": [0.52, -0.52]}}, "bonded_minimum": {"height_A": 0.0, "from_the_axis_A": 0.85, "tilt_degrees": 90, "own_bonds_A": ["O–C 2.977"], "closest_contacts_A": ["C to C 1.46", "C to C 1.46", "O to C 1.45", "O to C 1.45"], "bader_charge_e": -0.99, "largest_move_of_a_sheet_atom_A": 0.31, "cell_moment_muB": {"r²SCAN+rVV10": 2.0, "HSE06+D3(BJ)": 2.0, "rev-vdW-DF2": 1.99, "RPBE+D3(0)": 2.0}, "largest_opposed_moments_in_the_atoms'_spheres_muB": {"r²SCAN+rVV10": [0.79, -0.53], "HSE06+D3(BJ)": [0.8, -0.53], "rev-vdW-DF2": [0.72, -0.46], "RPBE+D3(0)": [0.72, -0.48]}, "about_the_moments": "On the finer k-mesh r²SCAN+rVV10 gives the cell 1.79 μB, so these moments come partly from the coarser one."}, "structures": {"about": "Cartesian positions in Å, from r²SCAN+rVV10, of the guest and then of 24 of the sheet's atoms about its way.", "cell": [[14.737, 0.0, 0.0], [-7.368, 12.762, 0.0], [0.0, 0.0, 14.0]], "empty": ["C -1.22 3.55 0.00", "C 0.00 2.92 0.00", "C 2.46 -2.83 0.00", "C 2.53 -1.46 0.00", "C 2.53 1.46 0.00", "C 3.68 0.71 0.00", "C 1.22 3.55 0.00", "C 2.46 2.83 0.00", "C 3.68 -0.71 0.00", "C -3.69 -3.55 0.00", "C -4.92 -1.42 0.00", "C -4.92 1.42 0.00", "C -3.68 0.71 0.00", "C -1.23 -4.97 0.00", "C -2.46 -2.83 0.00", "C -1.22 -3.55 0.00", "C -3.68 -0.71 0.00", "C -2.53 -1.46 0.00", "C -2.53 1.46 0.00", "C -3.69 3.55 0.00", "C -2.46 2.83 0.00", "C 1.23 -4.97 0.00", "C 0.00 -2.92 0.00", "C 1.22 -3.55 0.00"], "well": ["O -0.25 -0.14 2.26", "C 0.86 0.08 2.33", "C -1.22 3.55 0.00", "C 0.00 2.92 0.00", "C 2.46 -2.83 0.00", "C 2.53 -1.46 -0.01", "C 2.53 1.46 -0.02", "C 3.68 0.71 -0.01", "C 1.22 3.55 -0.01", "C 2.46 2.83 -0.01", "C 3.68 -0.71 -0.01", "C -3.69 -3.55 0.00", "C -4.92 -1.42 0.00", "C -4.92 1.42 0.00", "C -3.68 0.71 0.00", "C -1.23 -4.97 0.00", "C -2.46 -2.83 -0.01", "C -1.22 -3.55 -0.01", "C -3.68 -0.71 0.00", "C -2.53 -1.46 -0.01", "C -2.53 1.46 0.00", "C -3.69 3.55 0.00", "C -2.46 2.83 0.00", "C 1.23 -4.97 0.00", "C 0.00 -2.93 -0.01", "C 1.22 -3.55 0.00"], "bonded_minimum": ["O -1.70 0.02 0.00", "C 0.89 -1.45 0.00", "C -1.18 3.43 0.00", "C 0.08 2.90 0.01", "C 2.53 -2.96 0.00", "C 2.34 -1.56 0.00", "C 2.49 1.51 0.00", "C 3.59 0.69 0.00", "C 1.27 3.59 0.01", "C 2.49 2.89 0.00", "C 3.54 -0.76 0.00", "C -3.61 -3.40 0.00", "C -5.02 -1.42 0.00", "C -5.03 1.42 0.00", "C -3.85 0.70 0.00", "C -1.16 -4.83 0.00", "C -2.35 -2.60 0.00", "C -1.10 -3.35 0.00", "C -3.84 -0.69 0.00", "C -2.54 -1.16 0.00", "C -2.56 1.19 0.00", "C -3.65 3.41 0.00", "C -2.41 2.63 0.00", "C 1.28 -5.03 0.00", "C 0.22 -2.75 0.00", "C 1.32 -3.65 0.00"]}, "run_times": ["r²SCAN+rVV10 relaxations of the perfect sheet's unit in VASP, at eight lattice constants (2 atoms): 292 s on 8 vCPUs (AMD EPYC).", "r²SCAN+rVV10 relaxation in VASP, with any trials of other spin states, 6 runs (66 to 68 atoms): 2,184 to 15,939 s each on 16 vCPUs (AMD EPYC).", "r²SCAN+rVV10 relaxation in VASP, with any trials of other spin states (2 atoms): 258 s on 8 vCPUs (AMD EPYC).", "a search for resting places and paths, by the learned potential PET-MAD-S 1.6 (68 atoms): 1,501 s on 8 vCPUs (AMD EPYC).", "r²SCAN+rVV10 relaxation of one image across its path, in VASP, 128 runs (68 atoms): 782 to 8,261 s each on 16 vCPUs (AMD EPYC, Intel Xeon).", "r²SCAN+rVV10 search for a saddle in VASP, which didn't settle, 7 runs (68 atoms): 3,067 to 13,852 s each on 16 vCPUs (AMD EPYC).", "r²SCAN+rVV10 search for the lowest crossing of two spin states, in VASP, 3 runs (68 atoms): 8,057 to 18,388 s each on 16 vCPUs (AMD EPYC).", "single points in VASP, with any trials of other spin states, by r²SCAN+rVV10, rev-vdW-DF2, RPBE+D3(0), 3 runs (66 to 68 atoms): 6,444 to 15,967 s each on 16 vCPUs (AMD EPYC, Intel Xeon).", "single points in VASP, with any trials of other spin states, by r²SCAN+rVV10, HSE06+D3(BJ), 3 runs (66 to 68 atoms): 2,584 to 6,491 s each on 32 vCPUs (AMD EPYC).", "the guest's vibrations by finite differences, in r²SCAN+rVV10, in VASP (2 atoms): 657 s on 8 vCPUs (AMD EPYC).", "single points in VASP, with any trials of other spin states, by r²SCAN+rVV10, rev-vdW-DF2, RPBE+D3(0) (2 atoms): 171 s on 8 vCPUs (Intel Xeon).", "single points in VASP, with any trials of other spin states, by r²SCAN+rVV10, HSE06+D3(BJ) (2 atoms): 110 s on 8 vCPUs (Intel Xeon).", "single points in VASP, with any trials of other spin states, by r²SCAN+rVV10 (2 atoms): 113 s on 8 vCPUs (AMD EPYC)."]}